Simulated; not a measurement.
{"formula": "In3AlAs4", "space_group": "P-43m", "property": "piezoelectric response", "method": {"name": "r²SCAN+rVV10, from the Berry phases and stresses of strained cells, the Born charges and the vibrations at Γ, at 0 K, with the response to a field in r²SCAN", "program": "dft", "known_error": "In our tests of r²SCAN on three crystals like wurtzite, d₃₃ was 2 to 20% from the measured one, and a soft crystal's coefficients, or those whose electrons' and atoms' parts largely cancel, can be much further off."}, "notes": ["The coefficients are the independent ones of one domain, in Voigt's notation, with x along a and y in the plane of a and b. e is for a held strain, and d for a free crystal."], "caution": "Some of these results are doubtful; see the notes after them.", "structure": {"cell": {"a": 5.972}, "sites": [["In", "3c", 0, 0.5, 0.5], ["Al", "1a", 0, 0, 0], ["As", "4e", 0.2391, 0.2391, 0.2391]], "relaxed_in": "r²SCAN+rVV10", "starting_structure": "an ordered model of a disordered alloy, made by putting other elements into a structure from the Materials Project or the Crystallography Open Database and relaxing it with the learned potential PET-OMat"}, "values": {"largest_longitudinal_e_C_per_m2": 0.05, "largest_longitudinal_d_pC_per_N": 0.6, "largest_shear_d_pC_per_N": 1.1, "size_of_hydrostatic_d_pC_per_N": 0.0, "largest_longitudinal_g_mV_m_per_N": 5.3, "largest_thickness_coupling_k2_percent": 0.0, "largest_shear_thickness_coupling_k2_percent": 0.0, "largest_clamped_film_e31f_C_per_m2": 0.05, "largest_harvesting_figure_GPa": 0.0, "e_C_per_m2": {"e14": -0.05}, "d_pC_per_N": {"d14": -1.1}, "elastic_constants_GPa": {"C11": 92.0, "C12": 50.7, "C44": 42.3}}, "ground_state": {"method": "r²SCAN+rVV10", "program": "dft", "energy_above_hull_meV_per_atom": 8, "magnetic_order": "none"}, "notes_on_the_results": {"notes": ["The longitudinal e is largest in size along [111], at −0.05 C/m². Of that, −0.91 comes from the electrons with the atoms held, and +0.86 from the atoms' shifts, to which the vibration at 215 cm⁻¹ (66% As and 34% In, by kinetic energy) gives +0.48.", "A plate's most nearly longitudinal thickness vibration has a coupling k² of under 0.1%, however the plate is cut. A shear thickness vibration's k² is under 0.1% in any cut.", "In a film that its substrate holds in the plane, the transverse coefficient e₃₁,f, which is the charge on its faces for a stretch in the plane, is up to 0.05 C/m² in size, with the film's normal along [001]. The harvesting figure e₃₁,f²/ε is under 0.1 GPa.", "In size, the largest longitudinal d is 0.6 pC/N, along [111]. The largest voltage coefficient g of a plate with electrodes on its faces, which is d over the free crystal's permittivity, both along its normal, is 5.3 mV m/N, along [111]. The largest shear coefficient of any cut is 1.1 pC/N in size, with the field along [001], and the shear in the plane normal to the field. The crystal isn't polar, so an equal pressure on all sides gives no polarisation.", "No total e here reaches 0.1 C/m², and two programs' values can differ by 0.02 C/m², so e and the figures that follow from it are rough.", "The remaining notes are on the crystal's structure and ground state.", "At its size, the gap in r²SCAN+rVV10 is typically 20 to 40% too narrow, by our tests, and can be under half the real one."]}, "run_times": {"this_property": ["r²SCAN+rVV10 finite-difference Γ-point phonons with their ground state (8 atoms, 256 k-points): 40 s on 16 vCPUs (AMD EPYC).", "r²SCAN DFPT permittivity and Born charges with their ground state (8 atoms, 256 k-points, 256-point k-mesh for the density and further k-points of its own for the field's response): 22 s on 16 vCPUs (AMD EPYC).", "r²SCAN+rVV10 single point with Berry-phase polarisation (8 atoms, 8×8×8 k-mesh): 52 s on 4 vCPUs (AMD EPYC).", "r²SCAN+rVV10 single point with Berry-phase polarisation, 2 runs (8 atoms, 8×8×8 k-mesh): 26 to 37 s each on 16 vCPUs (AMD EPYC).", "Together these used 37 vCPU-minutes."]}}